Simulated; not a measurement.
{"formula": "V5Ni", "space_group": "Cmmm", "property": "magnetic ground state among collinear orders", "method": {"name": "r²SCAN", "program": "dft", "known_error": "On metals of V to Ni other than oxides and halides in our tests, it told rightly whether a magnet has a net moment or is an antiferromagnet in 82 of 96, made strong magnets' net moments 14% too large on average, and gave moments to 13 of 22 that have no magnetic order. Its competing phases and elements may have used any of our builds. Put on one zero, their energies agreed within 0.13 meV per atom in nine of ten, but about one magnetic run in fifty ended in another state."}, "notes": ["The moments are spins alone, and a site's is that within a sphere whose radius is about 0.4 of its atom's shortest bond.", "A label such as V1 counts that element's sites, in the structure's order.", "The polarisation is averaged over about 0.1 eV.", "Moments that are too large can reverse the polarisation's sign, as they do in iron.", "In our tests r²SCAN made most magnetic metals' net moments too large, a few by over half. A weak moment can be several times too large, and even a large one may not be real."], "caution": "Some of these results are doubtful; see the notes after them.", "structure": {"cell": {"a": 4.209, "b": 12.167, "c": 2.986}, "sites": [["V", "2a", 0, 0, 0], ["V", "4i", 0, 0.3322, 0], ["V", "4j", 0, 0.1644, 0.5], ["Ni", "2c", 0.5, 0, 0.5]], "relaxed_in": "r²SCAN", "starting_structure": "a calculated one from the Alexandria database"}, "values": {"magnetic_order": "ferrimagnetic", "kind_of_order_is_decided_in_this_method": true, "net_moment_μB_per_formula_unit": 0.18, "magnetisation_T": 0.028, "site_moments_μB": {"V1": 0.66, "V2": -0.07, "V3": -0.28, "Ni": 0.29}, "spin_polarisation_at_fermi_level_percent": 8, "list_of_orders": [{"order": "the ground state's order (spins opposed in all of the V1–V3 pairs at 2.50 Å, none of the V3–V3 pairs at 2.96 Å and none of the V1–V1 pairs at 2.99 Å)", "energy_meV_per_magnetic_atom": 0}, {"order": "spins opposed in all of the V1–V3 pairs at 2.50 Å, all of the V3–V3 pairs at 2.96 Å and none of the V1–V1 pairs at 2.99 Å", "energy_meV_per_magnetic_atom": 8.8}, {"order": "spins opposed in half of the V2–V2 pairs at 2.90 Å, all of the V1–V1 pairs at 2.99 Å and all of the V2–V2 pairs at 2.99 Å (no moment on Ni)", "energy_meV_per_magnetic_atom": 21}]}, "ground_state": {"method": "r²SCAN", "program": "dft", "energy_above_hull_meV_per_atom": 47}, "notes_on_the_results": {"notes": ["By their coarse meshes of k-points, the list's energies can be several meV off.", "This is the lowest state found from 40 collinear starts. The list's distances and energies, per magnetic atom, are from rougher runs with fewer k-points, on the structure relaxed from parallel spins. Some spins of a parallel start turned over by themselves, so there is no relaxed parallel state to compare with. The list leaves out further states, from +23 up. The atoms that count as magnetic here are 1/5 of the V."]}}